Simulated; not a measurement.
{"material": "amorphous SiO₂/largely crystalline HfO₂ with an oxide layer of 75% Ba and 25% Eu", "family": "dipole layers between amorphous silica and largely crystalline hafnia", "design": {"dopant": "Eu", "codopant": "Ba", "share": 75}, "added_cations_1e14_per_cm2": {"Ba": 5.44, "Eu": 1.81}, "method": "Learned potentials made this structure. NEP89 quenched the two films, and PET-MAD relaxed them, and then, with every mass set to 25 u, melted the middle of the stack at 5000 K, held it at 3200 K for 4.5 ps, cooled it to 1400 K in 9 ps and then to 100 K, and relaxed it. r²SCAN in VASP at 420 eV (PAW, Γ point, dipole correction) then relaxed it for up to 12 steps, towards 0.12 eV/Å. Atoms tagged 0 stayed where the potentials put them, and those tagged 2 moved as one body. A threshold shift is the vacuum step of a blank, which is the same stack with a layer of HfO₂, less this stack's. The learned potential is poor for open 4f shells, so it melted Y in place of Eu, and only the DFT relaxation tells the two apart. There Eu is trivalent, with its 4f electrons held in the core, so their levels are left out of the gap. Our DFT code has no PAW file of Eu, Gd or Yb with 4f in the core, so VASP calculated these cells. The undoped ones are our DFT code's.", "check_against_measurements": "This method missed its check: for six elements, differences between mean shifts were 0.32 V off, where 0.25 was allowed and predicting no change gives 0.44. That supports a large change's direction, and not its size. The other quantities are unchecked. No measured shift was compared for Ba. No measured shift was compared for Eu.", "limits": "There is no silicon channel, gate metal or fixed charge, and the layer was put at the interface by hand. The potentials have no explicit long-range electrostatics. PET-MAD's energies favour large dipoles more than r²SCAN's do, so it probably exaggerates differences between layers. The slab's free faces can set its gap. The melt's height is fixed by an assumed volume for each oxide, which the added thickness mostly repeats.", "note": "This is one small glass. Its step scatters from glass to glass by 0.6 to 1.2 V, depending on the layer, so only the mean of many is a prediction. A state's shares are of its weight inside VASP's PAW spheres, and another division would give other shares.", "zero_of_the_shifts": "The blank only adds HfO₂ to HfO₂, which should shift nothing, yet its vacuum step lies 0.26 ± 0.05 V from that of the stack with no layer, for an unknown cause. So the zero of these shifts is unsure by about that much, and those from the blank were mostly more negative than the measured ones.", "threshold_shift_of_all_cells_V": {"mean": -1.198, "standard_error": 0.086, "cells": 127, "mean_from_the_stack_with_no_layer": -0.934}, "r2SCAN": {"vacuum_step_hafnia_less_silica_eV": 1.243, "slab_gap_eV": 2.725, "highest_filled_state_shares": {"O": 0.91, "Si": 0.0, "Hf": 0.03, "Ba": 0.03, "Eu": 0.03}, "lowest_empty_state_shares": {"O": 0.52, "Si": 0.47, "Hf": 0.0, "Ba": 0.01, "Eu": 0.0}, "threshold_shift_V": -2.851, "largest_force_left_eV_per_angstrom": 0.631, "dopants": {"Ba": {"effective_coordination_number": 4.68, "oxygen_bond_angstrom": 2.631, "share_of_its_oxygens_on_Si": 0.72, "share_of_its_oxygens_on_Hf": 0.32}, "Eu": {"effective_coordination_number": 5.19, "oxygen_bond_angstrom": 2.338, "share_of_its_oxygens_on_Si": 0.27, "share_of_its_oxygens_on_Hf": 0.73}}, "Si_O_Si_bridges": 42, "oxygens_on_one_Si": 12, "O_O_bonds": 0}, "structure_from_the_learned_potentials": {"cell_angstrom": [10.5, 10.5, 30.0], "elements": "O O O Si O Si O Si O O O Si Si O Si O Si O O Si O O O Si Si O O O Si Si O Si O Si O Si O Si O Si O O Si O Si O O O O Si O O O O O O O O O O Si O Si O Si O O O O O Si O Hf Hf O Hf O O O O O O Hf O Hf Hf O Hf O Hf O O O O O Hf Hf Hf O O Hf O Hf O O O O Hf Hf O O O Hf O O O Hf O O Hf O O O Hf O O O O O O Hf O Hf O O O Hf O O Hf O O Hf O O Ba Ba Ba O O O Ba O Eu O Ba O O Eu O Ba", "tags": "11101001101000111110100100000011100101010110010010110101001111001000111022211212212212111122111211121212112121212212112221222121211121221212122111111111111111111", "positions_angstrom": [[2.512, 6.279, 10.243], [3.85, 10.034, 13.643], [4.121, 2.311, 13.689], [3.048, 6.274, 8.715], [5.796, 5.848, 10.133], [3.704, 4.766, 6.249], [3.866, 1.414, 7.76], [4.119, 8.45, 13.401], [0.769, 7.408, 16.849], [5.513, 8.206, 5.635], [9.055, 8.218, 15.571], [8.765, 9.824, 6.567], [5.03, 0.634, 8.577], [2.208, 0.648, 5.811], [2.094, 7.701, 11.041], [5.748, 8.399, 12.902], [5.622, 7.217, 9.265], [6.117, 0.965, 11.436], [8.426, 1.282, 10.095], [8.962, 6.721, 6.759], [3.773, 0.083, 9.597], [8.94, 5.704, 8.038], [10.147, 10.12, 5.723], [7.031, 5.407, 11.177], [7.987, 1.631, 8.554], [7.657, 6.452, 5.788], [0.04, 3.918, 9.196], [5.44, 9.821, 7.685], [5.764, 9.775, 6.078], [8.961, 4.293, 8.835], [2.492, 1.065, 15.346], [6.797, 8.359, 11.683], [1.259, 1.294, 9.605], [3.611, 1.467, 6.159], [2.461, 5.691, 5.646], [0.12, 7.986, 15.418], [8.666, 0.412, 7.757], [9.881, 2.204, 13.058], [1.766, 6.825, 7.893], [2.075, 10.422, 9.241], [6.324, 6.992, 7.832], [8.11, 4.624, 10.183], [3.949, 0.922, 14.507], [6.371, 1.542, 8.627], [6.106, 6.777, 6.227], [9.614, 3.416, 14.052], [8.414, 3.063, 7.905], [5.112, 5.533, 5.823], [1.788, 9.086, 10.148], [1.471, 6.856, 6.284], [6.194, 8.446, 10.151], [5.11, 0.91, 15.623], [4.819, 0.511, 5.483], [3.32, 7.948, 12.062], [8.879, 8.308, 7.164], [6.469, 4.498, 12.326], [3.632, 4.993, 7.87], [3.628, 3.132, 5.837], [7.633, 6.922, 11.614], [10.441, 2.603, 11.57], [0.953, 0.464, 15.104], [7.922, 9.561, 11.674], [1.202, 9.896, 6.229], [1.726, 8.403, 5.75], [7.662, 0.747, 11.491], [1.096, 9.805, 7.834], [4.09, 7.516, 8.913], [7.354, 10.024, 5.751], [8.435, 1.426, 12.755], [2.234, 3.532, 10.72], [0.892, 2.857, 10.271], [10.402, 6.494, 6.017], [4.13, 9.375, 24.083], [9.386, 9.37, 24.095], [5.276, 0.622, 24.517], [2.978, 9.22, 20.319], [1.707, 4.086, 20.884], [0.35, 2.37, 22.699], [9.894, 9.326, 18.651], [5.602, 5.874, 22.698], [5.272, 4.124, 24.512], [2.304, 8.513, 18.582], [4.126, 5.871, 24.083], [8.132, 2.37, 22.512], [6.088, 0.658, 18.942], [1.467, 0.622, 22.981], [6.959, 4.227, 20.869], [0.48, 7.586, 18.936], [1.91, 2.904, 18.592], [8.291, 5.916, 20.372], [0.353, 9.371, 22.7], [8.127, 5.873, 22.512], [2.118, 0.592, 20.725], [9.499, 4.175, 20.768], [4.224, 4.085, 20.389], [1.462, 7.62, 22.977], [5.684, 4.283, 18.94], [2.979, 2.398, 20.246], [7.011, 7.622, 20.89], [2.836, 0.626, 24.456], [9.507, 0.744, 18.004], [0.029, 7.616, 24.51], [3.092, 5.86, 20.357], [5.272, 7.622, 24.514], [5.25, 3.844, 17.024], [6.816, 0.685, 20.81], [8.09, 0.622, 24.474], [5.608, 7.711, 19.145], [4.127, 2.371, 24.085], [7.657, 0.691, 17.399], [2.875, 5.868, 22.494], [9.632, 2.738, 18.599], [1.464, 4.12, 22.978], [2.881, 9.382, 22.495], [4.708, 9.733, 19.484], [5.607, 9.374, 22.704], [8.292, 2.543, 20.405], [2.443, 4.75, 16.01], [2.833, 4.123, 24.451], [9.384, 2.367, 24.095], [0.347, 5.869, 22.695], [9.52, 7.595, 20.496], [8.087, 7.622, 24.468], [6.718, 4.122, 22.994], [0.029, 4.118, 24.513], [1.713, 5.785, 18.853], [2.88, 2.369, 22.494], [0.114, 0.989, 16.367], [2.833, 7.624, 24.446], [9.221, 0.718, 20.13], [8.433, 9.278, 20.354], [4.356, 1.839, 18.878], [9.382, 5.868, 24.094], [7.1, 9.193, 18.856], [8.086, 4.121, 24.468], [8.136, 9.379, 22.513], [0.402, 4.191, 19.316], [0.034, 0.619, 24.515], [4.217, 7.537, 20.659], [6.722, 0.623, 22.998], [1.633, 7.584, 20.84], [5.606, 2.372, 22.704], [6.717, 7.623, 22.995], [4.309, 5.949, 18.68], [3.809, 7.466, 14.609], [6.574, 2.941, 14.768], [9.665, 8.259, 10.031], [2.085, 5.339, 13.341], [5.055, 7.958, 17.257], [6.888, 5.951, 18.878], [6.898, 2.6, 18.966], [4.581, 2.922, 11.23], [0.688, 7.336, 11.643], [3.144, 6.873, 16.882], [0.482, 6.731, 14.457], [6.784, 9.108, 15.865], [0.403, 1.094, 13.7], [0.976, 9.353, 15.008], [3.302, 2.94, 16.823], [9.702, 5.774, 18.723], [10.174, 4.962, 16.069]]}, "structure_after_r2SCAN": {"cell_angstrom": [10.5, 10.5, 30.0], "elements": "O O O Si O Si O Si O O O Si Si O Si O Si O O Si O O O Si Si O O O Si Si O Si O Si O Si O Si O Si O O Si O Si O O O O Si O O O O O O O O O O Si O Si O Si O O O O O Si O Hf Hf O Hf O O O O O O Hf O Hf Hf O Hf O Hf O O O O O Hf Hf Hf O O Hf O Hf O O O O Hf Hf O O O Hf O O O Hf O O Hf O O O Hf O O O O O O Hf O Hf O O O Hf O O Hf O O Hf O O Ba Ba Ba O O O Ba O Eu O Ba O O Eu O Ba", "tags": "11101001101000111110100100000011100101010110010010110101001111001000111022211212212212111122111211121212112121212212112221222121211121221212122111111111111111111", "positions_angstrom": [[2.519, 6.316, 10.252], [4.099, 9.712, 14.042], [4.296, 1.944, 14.119], [3.048, 6.274, 8.715], [5.776, 5.798, 10.087], [3.704, 4.766, 6.249], [3.866, 1.414, 7.76], [4.123, 8.244, 13.327], [-0.121, 7.475, 16.416], [5.513, 8.206, 5.635], [8.637, 8.448, 14.627], [8.765, 9.824, 6.567], [5.03, 0.634, 8.577], [2.208, 0.648, 5.811], [2.145, 7.796, 10.996], [5.748, 8.162, 12.89], [5.619, 7.188, 9.27], [6.015, 0.746, 11.179], [8.414, 1.2, 10.069], [8.962, 6.721, 6.759], [3.731, 0.068, 9.56], [8.94, 5.704, 8.038], [10.147, 10.12, 5.723], [6.981, 5.308, 11.137], [7.987, 1.631, 8.554], [7.657, 6.452, 5.788], [0.04, 3.918, 9.196], [5.44, 9.821, 7.685], [5.764, 9.775, 6.078], [8.961, 4.293, 8.835], [2.251, 0.787, 15.203], [6.828, 8.227, 11.705], [1.236, 1.312, 9.543], [3.611, 1.467, 6.159], [2.461, 5.691, 5.646], [-0.39, 7.972, 14.867], [8.666, 0.412, 7.757], [9.72, 2.146, 12.908], [1.766, 6.825, 7.893], [2.059, 10.441, 9.21], [6.324, 6.992, 7.832], [8.1, 4.571, 10.163], [3.858, 0.588, 14.872], [6.371, 1.542, 8.627], [6.106, 6.777, 6.227], [9.479, 3.342, 13.904], [8.414, 3.063, 7.905], [5.112, 5.533, 5.823], [1.716, 9.115, 10.089], [1.471, 6.856, 6.284], [6.231, 8.372, 10.166], [4.656, 0.603, 16.296], [4.819, 0.511, 5.483], [3.407, 8.269, 11.856], [8.879, 8.308, 7.164], [6.387, 4.373, 12.236], [3.632, 4.993, 7.87], [3.628, 3.132, 5.837], [7.652, 6.794, 11.587], [10.353, 2.608, 11.469], [0.707, 0.28, 14.855], [7.904, 9.473, 11.656], [1.202, 9.896, 6.229], [1.726, 8.403, 5.75], [7.573, 0.627, 11.393], [1.096, 9.805, 7.834], [4.09, 7.516, 8.913], [7.354, 10.024, 5.751], [8.284, 1.37, 12.637], [2.243, 3.464, 10.749], [0.888, 2.838, 10.238], [10.402, 6.494, 6.017], [3.32, 9.431, 23.571], [8.577, 9.426, 23.584], [4.467, 0.678, 24.005], [2.169, 9.28, 19.833], [0.892, 4.165, 20.404], [-0.46, 2.426, 22.187], [9.099, 9.344, 18.214], [4.792, 5.93, 22.186], [4.463, 4.181, 24.001], [1.514, 8.566, 18.095], [3.316, 5.927, 23.571], [7.323, 2.426, 22.0], [5.221, 0.668, 18.353], [0.658, 0.678, 22.469], [6.145, 4.22, 20.348], [-0.32, 7.62, 18.486], [1.084, 2.932, 18.162], [7.52, 5.986, 19.902], [-0.457, 9.428, 22.188], [7.318, 5.93, 22.0], [1.299, 0.644, 20.219], [8.66, 4.191, 20.266], [3.384, 4.168, 19.96], [0.653, 7.677, 22.465], [4.895, 4.345, 18.607], [2.152, 2.47, 19.823], [6.21, 7.704, 20.386], [2.027, 0.683, 23.944], [9.097, 0.796, 17.65], [-0.78, 7.672, 23.999], [2.271, 5.928, 19.887], [4.462, 7.678, 24.002], [4.524, 3.908, 16.686], [6.113, 0.745, 20.269], [7.281, 0.678, 23.962], [4.816, 7.778, 18.736], [3.317, 2.427, 23.573], [7.373, 0.73, 16.848], [2.066, 5.924, 21.982], [8.855, 2.821, 18.054], [0.654, 4.176, 22.466], [2.072, 9.439, 21.984], [3.914, 9.8, 19.056], [4.798, 9.431, 22.192], [7.473, 2.525, 19.88], [1.79, 4.711, 15.588], [2.023, 4.179, 23.94], [8.575, 2.424, 23.583], [-0.462, 5.925, 22.183], [8.696, 7.669, 20.025], [7.277, 7.678, 23.957], [5.908, 4.178, 22.482], [-0.78, 4.175, 24.001], [0.925, 5.819, 18.342], [2.07, 2.426, 21.983], [-0.148, 0.816, 16.094], [2.024, 7.68, 23.934], [8.569, 0.796, 19.698], [7.648, 9.396, 19.876], [3.582, 1.935, 18.551], [8.572, 5.924, 23.582], [6.311, 9.298, 18.372], [7.277, 4.177, 23.956], [7.327, 9.436, 22.001], [-0.416, 4.246, 18.866], [-0.776, 0.675, 24.004], [3.384, 7.611, 20.193], [5.912, 0.679, 22.486], [0.818, 7.635, 20.333], [4.797, 2.428, 22.193], [5.907, 7.679, 22.483], [3.56, 6.012, 18.277], [3.508, 7.074, 14.203], [6.483, 2.768, 15.523], [9.651, 8.214, 10.065], [1.651, 5.206, 13.001], [4.367, 8.005, 16.831], [6.109, 6.006, 18.438], [6.13, 2.601, 18.354], [4.524, 2.676, 11.703], [0.762, 7.411, 11.65], [2.474, 6.91, 16.419], [0.037, 6.627, 14.102], [6.571, 8.919, 15.774], [0.291, 1.031, 13.466], [0.732, 9.184, 14.611], [2.609, 2.913, 16.461], [8.913, 5.851, 18.288], [9.716, 4.966, 15.751]]}, "run_times": ["melt and quench of 2 cells with the learned potential PET-MAD, 64 runs (161 atoms): 1,944 to 5,264 s each on 4 vCPUs (AMD EPYC, Intel Xeon).", "r²SCAN relaxation in VASP, 128 runs (161 atoms): 1,142 to 6,429 s each on 16 vCPUs (AMD EPYC, Intel Xeon).", "HSE06 single point in VASP, 4 runs (161 atoms): 1,401 to 2,580 s each on 16 vCPUs (AMD EPYC)."]}